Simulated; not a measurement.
{"formula": "PdSe", "space_group": "P4_2/mbc", "property": "the gap and the moments in a hybrid functional", "method": {"name": "a hybrid functional, starting from the crystal as relaxed in r²SCAN", "program": "dft", "settings": {"hybrid": "r2SCANh"}, "run_in": "r²SCANh", "as_run": ["The DFT code calculated the crystal as relaxed in r²SCAN, with no atom moved, in r²SCANh, which has 10% exact exchange at every range, with the rest of exchange and correlation from r²SCAN."], "in_general": "Bands and any moments are made self-consistent in the hybrid from the ground state's magnetic order, with atoms held and without spin–orbit coupling. The less a crystal screens, the more exact exchange it needs. In our tests against 125 nonmagnetic solids' measured gaps, HSE06 was mostly nearer where PBE0 gave under 5 eV, which averaged 0.5 too wide. PBE0 was nearer above. Beyond 6.5 eV both fell short. The DFT code gives the levels and the moments, and our own scripts find the band edges among them.", "caveats": ["Those differ slightly, which adds to the error of any difference between the runs, and can by itself fail a check."]}, "notes": ["The DFT code calculated the crystal as relaxed in r²SCAN, with no atom moved, in r²SCANh, which has 10% exact exchange at every range, with the rest of exchange and correlation from r²SCAN."], "values": {"band_gap_by_r²SCANh_in_eV": 0.82}, "structure": {"cell": {"a": 11.688, "c": 7.057}, "sites": [["Pd", "8g", 0.1128, 0.6128, 0.25], ["Pd", "8h", 0.0448, 0.1303, 0], ["Pd", "8h", 0.2314, 0.3578, 0], ["Se", "8g", 0.4036, 0.9036, 0.25], ["Se", "16i", 0.1103, 0.823, 0.2245]], "relaxed_in": "r²SCAN", "starting_structure": "a measured one from the Crystallography Open Database"}, "notes_on_the_results": {"notes": ["Band gap (r²SCANh): 0.82 eV, indirect, from Γ to a point near k = (0.47, 0, 0.5). The least direct gap is 0.93 eV, at a point near k = (0.42, 0, 0.5). r²SCAN's own gap is 0.35 eV, and its least direct gap is 0.50 eV. Here k is in the reciprocal axes of the conventional cell."]}, "run_times": {"this_calculation": ["r²SCANh single point (48 atoms, 4 k-points): 23 s on 32 vCPUs (AMD EPYC).", "r²SCANh single point with band energies (48 atoms, 4 k-points, bands at 9 k-points): 93 s on 32 vCPUs (AMD EPYC).", "r²SCANh single point (48 atoms, 4 k-points): 2.3 min on 32 vCPUs (AMD EPYC).", "Together these used 2.2 vCPU-hours."]}}